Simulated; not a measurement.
{"conductor": "NiAl (CsCl type)", "boundary": "Σ5 (310)[001] symmetric tilt boundary", "disorientation_deg": 36.9, "guest": "Cl in place of Al", "series": ["The resistance that guests add to the Σ5 (310)[001] symmetric tilt boundary of NiAl (CsCl type)", "The resistance that Cl adds to conductors' grain boundaries"], "method": "Landauer transmission at zero bias between two semi-infinite perfect crystals, from plane-wave PAW DFT in our DFT code, in r²SCAN, PBEsol and LAK (the meta-GGA of Lebeda, Aschebrock and Kümmel), all on one structure. The junction's potential comes from a slab of 110 atoms, with about 15 Å or more of each crystal, k-points that span 38 Å or more, a Gaussian smearing of 0.1 eV and no search for lower electronic states. Each crystal's potential comes from a bulk run of its own. The plane waves fade out smoothly around 480 eV in r²SCAN, 390 eV in PBEsol and 570 eV in LAK. The conductance per area, G, is averaged over the electrons' energies at 300 K, with the atoms at rest, and is summed over 660 inequivalent k-points in r²SCAN, which the program refined. With G₁ and G₂ the perfect crystals' ballistic conductances, the specific resistance is 1/G − (1/G₁ + 1/G₂)/2, a formula that takes the arriving electrons' directions to be randomised. 1 fΩ m² is 10⁻¹⁵ Ω m². Those sizes and methods are of the cell with 3.86 guests per nm². The clean boundary has the same cutoffs, in its own repeat.", "structure_found_by": "The clean boundary is flat, ordered and at 0 K. 664 trials on interatomic potentials, ranked by the learned potential PET-MAD, proposed its forms, at the crystal's own composition. r²SCAN relaxed the best in a periodic bicrystal, whose boundaries are about 13 Å apart, and this is the lowest that ended soundly, or the simplest that ties with it. It was then set between two perfect crystals at r²SCAN's lattice, which were held at the offset of that bicrystal's grains, and r²SCAN relaxed the 19 Å between them again, in a slab with about 7 Å or more of each. At 1.29 guests per nm², a learned potential proposed the guest's sites, r²SCAN relaxed 4 of them, and the lowest sound one was taken. Each denser cell starts from that site in a smaller repeat, with no new search, so it needn't be the lowest form at its coverage, and whether it would form wasn't calculated. Every cell was relaxed as a bicrystal with guests at one of its two boundaries, whose grains could part and slide, and then between perfect crystals as the clean one was. The guests are an ordered array, and not a random one. The dilute guest had no moment over 0.1 μB, so no cell has spin.", "tests": "On 15 ordered grain boundaries in 11 conductors, 25 Å of each crystal in the slab changed the resistance by at most 0.5%. Relaxing a region about 10 Å thicker around each of those boundaries changed its resistance by at most 2%. As a second code, SIESTA with TBtrans repeated 200 of our smaller ordered boundaries in PBEsol, on the same structures and by the same formula. Of those, 95 had a guest, and 183 were drawn at random. It gave no result on 2 more. Our DFT code's whole resistance differed from SIESTA's by a median 1.3%, and by at most 20%. In seven null tests, in which the guest was the host's own atom in a shaken supercell, the resistance came within 1.5% of the clean boundary's, and our margin for a real change is twice that. Without the refined run, what the guests add in the main method moved by a median 0.2% of the clean boundary's resistance, and by at most 3%, in 51 cells of 19 cases. A null test at copper's coherent twin was then 3.6% off, so without that run the margin is 7% at a boundary that reflects under a tenth.", "lab_check": "We found no usable measurement of what a known amount of an impurity adds to a boundary's resistance. On elemental metals' clean boundaries this method missed its lab check, as in earlier studies, since real polycrystals resisted up to several times as much.", "the_dilute_site": {"about": "In r²SCAN, PBEsol and RPBE, on r²SCAN's structures, scaled to each method's lattice, at a fixed length and at 0 K. A negative energy favours the boundary over the guest's lowest such site in the bulk. In 20 tests, twice the area moved such an energy by about 0.04 eV on average (3 to 6% of the mean size), and by 0.2 eV at most. The lab check above isn't of these energies.", "sort": "in place of Al", "distance_from_the_boundary's_plane_A": 0.96, "segregation_energy_eV": {"r²SCAN": -2.09, "PBEsol": -1.84, "RPBE": -1.83}}, "by_coverage": [{"guests_per_nm2": 1.29, "guests'_spacing_along_their_rows_and_between_those_A": [8.6, 9.0], "doubts": ["Some of these results are doubtful; see the notes after them."], "results": {"r²SCAN": {"specific_resistance_fOhm_m2": 0.763, "conductance_per_fOhm_m2": 0.5676, "perfect_crystal's_ballistic_conductance_per_fOhm_m2": 1.0, "percent_of_channels_reflected": 43.3, "program's_estimate_of_the_k_sum's_error_in_the_conductance_percent": 0.9}, "PBEsol": {"specific_resistance_fOhm_m2": 0.737, "conductance_per_fOhm_m2": 0.5777, "perfect_crystal's_ballistic_conductance_per_fOhm_m2": 1.01, "percent_of_channels_reflected": 42.6, "program's_estimate_of_the_k_sum's_error_in_the_conductance_percent": 1.0}, "LAK": {"specific_resistance_fOhm_m2": 0.795, "conductance_per_fOhm_m2": 0.5565, "perfect_crystal's_ballistic_conductance_per_fOhm_m2": 0.998, "percent_of_channels_reflected": 44.2, "program's_estimate_of_the_k_sum's_error_in_the_conductance_percent": 0.9}}, "clean_boundary's_specific_resistance_fOhm_m2": {"r²SCAN": 0.575, "PBEsol": 0.556, "LAK": 0.595}, "added_resistance_fOhm_m2": {"r²SCAN": 0.188, "PBEsol": 0.181, "LAK": 0.2}, "added_as_percent_of_the_clean": {"r²SCAN": 33, "PBEsol": 33, "LAK": 34}, "agreement": "All 3 methods with a value have it raise the resistance, by 33% to 34%.", "in_r²SCAN": {"guest's_neighbours_within_1.25_times_its_shortest_bonds_A": {"Ni": [2.2, 2.2], "Al": [2.32, 2.36]}, "widening_over_the_clean_boundary_A": 0.04, "grains'_slide_from_the_start_A": 0.03, "largest_change_in_a_distance_under_3.5_A_from_the_start_A": 0.02, "guest's_Bader_charge_e": "left out, as the program doubted its basins"}, "notes_on_the_results": {"doubts": ["In r²SCAN and PBEsol and LAK this cell or the clean one lacks the second, refined self-consistent run, so their difference is less sure."]}}, {"guests_per_nm2": 3.86, "guests'_spacing_along_their_rows_and_between_those_A": [2.9, 9.0], "doubts": ["Some of these results are doubtful; see the notes after them."], "results": {"r²SCAN": {"specific_resistance_fOhm_m2": 1.55, "conductance_per_fOhm_m2": 0.3927, "perfect_crystal's_ballistic_conductance_per_fOhm_m2": 0.999, "percent_of_channels_reflected": 60.7, "program's_estimate_of_the_k_sum's_error_in_the_conductance_percent": 0.8}, "PBEsol": {"specific_resistance_fOhm_m2": 1.42, "conductance_per_fOhm_m2": 0.4146, "perfect_crystal's_ballistic_conductance_per_fOhm_m2": 1.0, "percent_of_channels_reflected": 58.7, "program's_estimate_of_the_k_sum's_error_in_the_conductance_percent": 0.8}, "LAK": {"specific_resistance_fOhm_m2": 1.69, "conductance_per_fOhm_m2": 0.3716, "perfect_crystal's_ballistic_conductance_per_fOhm_m2": 0.996, "percent_of_channels_reflected": 62.7, "program's_estimate_of_the_k_sum's_error_in_the_conductance_percent": 0.8}}, "clean_boundary's_specific_resistance_fOhm_m2": {"r²SCAN": 0.575, "PBEsol": 0.556, "LAK": 0.595}, "added_resistance_fOhm_m2": {"r²SCAN": 0.971, "PBEsol": 0.861, "LAK": 1.09}, "added_as_percent_of_the_clean": {"r²SCAN": 169, "PBEsol": 155, "LAK": 184}, "agreement": "All 3 methods with a value have it raise the resistance, by 155% to 184%.", "in_r²SCAN": {"guest's_neighbours_within_1.25_times_its_shortest_bonds_A": {"Ni": [2.21, 2.22], "Al": [2.58, 2.59]}, "widening_over_the_clean_boundary_A": 0.0, "grains'_slide_from_the_start_A": 0.46, "largest_change_in_a_distance_under_3.5_A_from_the_start_A": 1.57, "guest's_Bader_charge_e": -0.78}, "notes_on_the_results": {"doubts": ["From its start at the searched site the grains slid by 0.5 Å, and neighbours' distances changed by up to 1.6 Å. So the boundary has changed its form, and the added resistance includes that.", "In r²SCAN and PBEsol and LAK this cell or the clean one lacks the second, refined self-consistent run, so their difference is less sure."]}}], "the_boundary": {"about": "In r²SCAN, for the clean boundary in the periodic bicrystal. A bond joins unlike atoms within 3.1 Å. An atom is disturbed if its neighbours lie, as a root mean square, over a tenth of the shortest bond from their places in either grain.", "lattice_constants_A": [2.864, 2.864, 2.864], "energy_J_m2": 1.22, "excess_volume_A3_per_A2": 0.39, "repeat's_area_A2": 25.9, "the_boundary's_plane_is": "a mirror", "disturbed_atoms_per_nm2": 38.6, "net_bonds_missing_per_nm2": 15.4, "shortest_distances_A": {"bicrystal": {"Al–Al": 2.55, "Al–Ni": 2.41, "Ni–Ni": 2.36}, "bulk": {"Al–Al": 2.86, "Al–Ni": 2.48, "Ni–Ni": 2.86}}}, "structure_at_3.86_guests_per_nm2": {"guest's_place_among_the_atoms_between_counted_from_0": 19, "repeat_in_the_plane_A": [[2.8638, 0.0, 0.0], [0.0, 9.056, 0.0]], "lower_crystal": {"fills_the_heights_below_A": 3.364, "vectors_A": [[2.8638, 0.0, 0.0], [0.0, 9.056, 0.0], [0.0, -2.7168, 0.9056]], "atoms_A": [["Ni", 0.027, 5.373, 4.722], ["Al", 1.459, 4.467, 6.534]]}, "atoms_between_A": [["Al", 1.458, 3.562, 3.826], ["Ni", 0.027, 8.087, 3.805], ["Al", 1.458, 0.852, 4.715], ["Ni", 0.026, 5.371, 4.727], ["Al", 1.458, 7.185, 5.627], ["Ni", 0.026, 2.651, 5.643], ["Ni", 0.026, 9.015, 6.506], ["Al", 1.458, 4.47, 6.549], ["Ni", 0.026, 6.294, 7.453], ["Al", 1.458, 1.747, 7.463], ["Al", 1.458, 8.129, 8.311], ["Ni", 0.026, 3.55, 8.367], ["Al", 1.458, 5.366, 9.261], ["Ni", 0.026, 0.834, 9.327], ["Ni", 0.026, 7.31, 10.031], ["Al", 1.458, 2.628, 10.162], ["Ni", 0.026, 4.289, 11.083], ["Al", 1.458, 9.039, 11.222], ["Ni", 0.026, 1.841, 11.974], ["Cl", 0.026, 6.295, 12.005], ["Al", 1.457, 3.685, 13.09], ["Ni", 0.025, 8.833, 13.359], ["Al", 1.456, 6.823, 14.091], ["Ni", 0.025, 2.184, 14.373], ["Ni", 0.024, 4.891, 14.943], ["Al", 1.456, 0.408, 15.176], ["Ni", 0.024, 7.602, 15.921], ["Al", 1.456, 3.163, 16.025], ["Al", 1.456, 5.816, 16.818], ["Ni", 0.024, 1.354, 16.946], ["Al", 1.456, 8.539, 17.778], ["Ni", 0.024, 4.06, 17.808], ["Ni", 0.024, 6.725, 18.647], ["Al", 1.456, 2.239, 18.735], ["Ni", 0.024, 0.401, 19.577], ["Al", 1.456, 4.947, 19.616], ["Al", 1.456, 7.642, 20.489], ["Ni", 0.024, 3.132, 20.539], ["Al", 1.456, 1.299, 21.411], ["Ni", 0.024, 5.838, 21.435], ["Al", 1.456, 4.026, 22.332], ["Ni", 0.024, 8.543, 22.32]], "upper_crystal": {"fills_the_heights_above_A": 22.776, "vectors_A": [[-2.8638, 0.0, 0.0], [0.0, -9.056, 0.0], [0.0, 2.7168, 0.9056]], "atoms_A": [["Ni", 2.888, 4.025, 17.796], ["Al", 1.456, 4.93, 19.607]]}}, "run_times": ["r²SCAN relaxation between two leads, in our DFT code, 3 runs (74 to 222 atoms): 10 to 20 s each on one H200.", "r²SCAN relaxation of a bicrystal and its third vector, in our DFT code, 2 runs (168 atoms): 9 to 11 s each on one H200.", "r²SCAN transmission in our DFT code (330 atoms): 292 s on one H100.", "PBEsol transmission in our DFT code (330 atoms): 252 s on one H100.", "LAK transmission in our DFT code (330 atoms): 373 s on one H100.", "r²SCAN transmission in our DFT code, 2 runs (110 atoms): 701 to 1,039 s each on 32 vCPUs (Intel Xeon).", "PBEsol transmission in our DFT code, 2 runs (110 atoms): 639 to 1,327 s each on 32 vCPUs (Intel Xeon).", "LAK transmission in our DFT code, 2 runs (110 atoms): 536 to 632 s each on 32 vCPUs (AMD EPYC).", "r²SCAN relaxation of a bicrystal and its third vector, in our DFT code, 2 runs (56 atoms): 21 to 189 s each on 16 vCPUs (AMD EPYC)."]}